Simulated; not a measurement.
{"formula": "ZrRh4Zn3", "space_group": "P4/mmm", "property": "plasma frequency and Fermi velocity", "method": {"name": "r²SCAN", "program": "The DFT code and BoltzTraP2 26.3.1", "known_error": "In our tests on 28 metals, its plasma frequencies missed the measured ones by 13% in the median and were mostly too high, most of all in the magnets Fe and FeSn, at 1.7 and 2.6 times the measured."}, "notes": ["BoltzTraP2 interpolated the bands from 168 irreducible k-points. The sums over the Fermi surface are at 300 K, without spin–orbit coupling. The plasma frequency is Drude's, unscreened. All electrons are taken to have one mean free path λ, which isn't calculated. Correlations that make electrons heavier are left out."], "values": {"plasma_frequency_eV": 4.43, "rms_fermi_velocity_1e5_m_per_s": 5.65, "resistivity_times_mean_free_path_1e-16_ohm_m2": 14.7, "lowest_plasma_frequency_eV": 4.28, "highest_plasma_frequency_eV": 4.5, "resistivity_times_mean_free_path_along_best_axis_1e-16_ohm_m2": 14.2, "resistivity_times_mean_free_path_along_worst_axis_1e-16_ohm_m2": 15.7}, "structure": {"cell": {"a": 4.313, "c": 6.137}, "sites": [["Zr", "1a", 0, 0, 0], ["Rh", "4i", 0, 0.5, 0.2619], ["Zn", "1b", 0, 0, 0.5], ["Zn", "1c", 0.5, 0.5, 0], ["Zn", "1d", 0.5, 0.5, 0.5]], "relaxed_in": "r²SCAN", "starting_structure": "a calculated one from the Open Quantum Materials Database"}, "ground_state": {"method": "r²SCAN", "program": "dft", "energy_above_hull_meV_per_atom": 0, "magnetic_order": "none"}, "notes_on_the_results": {"notes": ["The plasma frequency is 4.50 eV in the ab plane and 4.28 along c, with a root mean square of 4.43. On their own k-mesh, these sums have 0.34 states per eV and atom at the Fermi level.", "The resistivity times λ is 14.2 × 10⁻¹⁶ Ω m² in the ab plane and 15.7 along c, with a harmonic mean of 14.7."]}, "run_times": {"this_property": ["r²SCAN single point with band energies, 2 runs (8 atoms, 392 k-points): 12 s (bands at 75 k-points) and 15 s (bands at 168 k-points) on 4 vCPUs (AMD EPYC).", "r²SCAN single point with band energies (8 atoms, 392 k-points, bands at 320 k-points): 11 s on 16 vCPUs (AMD EPYC).", "BoltzTraP2, band interpolation and Boltzmann transport, 2 runs (8 atoms, 6 bands): 8 s (168 irreducible k-points) and 11 s (75 irreducible k-points) on 4 vCPUs (Intel Xeon).", "Together these used 6.0 vCPU-minutes."]}}